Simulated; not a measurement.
{"formula": "Na2CrTi2S6", "space_group": "C2/m", "property": "magnetocrystalline anisotropy and orbital moments", "method": {"name": "r²SCAN with spin–orbit coupling, by second variation with a local stand-in for r²SCAN's exchange–correlation kernel in the spins' response", "program": "dft", "known_error": "Our tests hardly cover such a crystal, and so don't give its error."}, "notes": ["Orbital moments are means over a site's atoms, within atomic spheres, in second variation, and positive where parallel to the atom's spin.", "The finest k-mesh has 640 points, with 124 empty bands and a smearing of 0.05 eV.", "The anisotropy is for 0 K, and includes the dipolar energy. We haven't tested the orbital moments against measurements.", "The remaining notes are on the crystal's structure and ground state.", "r²SCAN can choose the wrong magnetic order, or give one to a crystal that really has none."], "caution": "Some of these results are doubtful; see the notes after them.", "values": {"anisotropy_constant_MJ_per_m3": 0.013, "anisotropy_energy_meV_per_magnetic_atom": 0.017, "easy_axis": "[1 0 −0.97]", "hard_axis": "[1 0 0.81]", "direction_is_clear_of_the_known_error": false, "spin_magnetisation_T": 0.22, "orbital_moments_μB": {"spins along [1 0 −0.97]": {"Cr": -0.02, "Ti": -0.005}, "spins along b": {"Cr": -0.017, "Ti": -0.008}}}, "structure": {"cell": {"a": 6.067, "b": 10.551, "c": 6.993, "beta": 106.03}, "sites": [["Na", "4g", 0, 0.1722, 0], ["Cr", "2c", 0, 0, 0.5], ["Ti", "4h", 0, 0.3447, 0.5], ["S", "4i", 0.2568, 0, 0.286], ["S", "8j", 0.2285, 0.1653, 0.6998]], "relaxed_in": "r²SCAN", "starting_structure": "a calculated one from the Alexandria database"}, "ground_state": {"method": "r²SCAN", "program": "dft", "energy_above_hull_meV_per_atom": 8, "magnetic_order": "ferromagnetic"}, "notes_on_the_results": {"notes": ["These values may be far off, even in sign, since it is an insulator whose Ti has 0 of one spin's d orbitals, and none of the other's, over 80% full.", "Spin–orbit coupling is added to the collinear state by second variation. In r²SCAN the spin moments within atomic spheres are Cr 2.73, Ti 0.43 μB. The magnetic atoms are taken to be those of Cr. Without spin–orbit coupling, and on a rough k-mesh, the gap is about 0.4 eV.", "The easiest direction comes out as [1 0 −0.97]. Spins along b cost 0.0174 meV per magnetic atom more, and along [1 0 0.81], the hardest, 0.0435. The barrier between the first two is K = 0.0130 MJ/m³, to within about 0.0001 from the k-points and their smearing. K is less than semilocal functionals usually miss by in an insulator, so which direction is easier isn't settled.", "In meV per magnetic atom, the energy along b less that along [1 0 −0.97] is made of +0.0232 from spin–orbit coupling in second variation and −0.0058 from the dipolar fields of every atom's moment, an anion's too (without a sample's shape). Half the change in each element's spin–orbit energy is Na +0.0000, Cr +0.0217, Ti +0.0000, S +0.0017. That splits what two elements cause together equally between them, and would add up to the first part if second order were exact.", "The anisotropy field 2|K|/M would be 0.151 T and the hardness 0.59, but no field, magnetic hardness or energy product is given as a value, since K's sign isn't settled.", "The DFT code's own check of how the spins respond is poor here, so second variation may be far off a self-consistent result.", "The remaining notes are on the crystal's structure and ground state.", "Calculated moments can open a gap as narrow as this crystal's in one that is really a metal, as r²SCAN's do in TaSe₂, though a real gap may also be wider."]}, "run_times": {"this_property": ["r²SCAN single point with force-theorem magnetic anisotropy, 2 runs (11 atoms, 80 k-points, spin-polarised): 38 s and 52 s (640-point k-mesh for the non-self-consistent bands) on 16 vCPUs.", "pymatgen, Ewald sums of magnetic dipoles: 1 s on 4 vCPUs (AMD EPYC).", "Together these used 24 vCPU-minutes."]}}